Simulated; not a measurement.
{"formula": "CdF4", "space_group": "C2/m", "property": "Bader charges", "method": {"name": "r²SCAN+rVV10, with Bader's analysis of the density", "program": "our DFT code", "known_error": "In our tests on over 100 crystals, our DFT code's and VASP's mean charges of an element differed by 0.01 e in the median, and by about 0.3 e at most, in perchlorates, where our DFT code's match a calculation with all the electrons."}, "notes": ["Sites are numbered by element in the order of the structure's list, and are given only where an element's atoms differ by 0.05 e or more.", "A Bader charge is not an oxidation state: in a salt it's usually smaller, and in an alloy it also counts how the atoms share the space.", "Our own script averages the atoms' charges, and gives any maximum of the density on a bond between two like atoms of a non-metal or metalloid to those atoms.", "The remaining notes are on the crystal's structure and ground state.", "The gap of a halide in r²SCAN+rVV10 is typically 25 to 35% too narrow, by our tests."], "structure": {"cell": {"a": 6.274, "b": 3.522, "c": 6.404, "beta": 111.97}, "sites": [["Cd", "2a", 0, 0, 0], ["F", "4i", 0.2733, 0, 0.8475], ["F", "4i", 0.4307, 0, 0.5658]], "relaxed_in": "r²SCAN+rVV10", "starting_structure": "a calculated one from the Alexandria database"}, "values": {"mean_charges_e": {"Cd": 1.52, "F": -0.38}, "charges_of_unlike_sites_e": {"F1": -0.73, "F2": -0.03}, "mean_basin_volumes_Å3": {"Cd": 14.7, "F": 12.7}}, "ground_state": {"method": "r²SCAN+rVV10", "program": "our DFT code", "energy_above_hull_meV_per_atom": 79, "magnetic_order": "none"}, "run_times": {"this_property": ["Our DFT code, r²SCAN+rVV10 single point with Bader charges (5 atoms, 576 k-points): 23 s on 4 vCPUs (Intel Xeon)."]}}